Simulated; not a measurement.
{"formula": "Sr2YOsO6", "space_group": "P2_1/c", "property": "phonon spectrum", "method": {"name": "harmonic phonons by finite displacements in r²SCAN", "program": "The DFT code for the forces and phonopy 4.13 for the interpolation, with our own scripts for the force constants and sums", "known_error": "In our tests of r²SCAN on magnetic insulators, mostly with a U, the highest optical frequency at Γ, without any longitudinal shift, was typically 1% from the measured one and at worst 35% (17 crystals), and the entropy, which lacks the spins' part, up to 22% too low (4)."}, "notes": ["The force constants are from frozen waves at 8 distinct wavevectors, on a superlattice that is at least 11 Å across.", "The LO–TO splitting is from Born charges and ε∞ found by perturbation theory with PBEsol+U, on the crystal as relaxed in PBEsol+U, with a U of 2.5 eV on Os, so the longitudinal modes and the highest frequency are less sure than the rest.", "The sums over the modes are given whether or not the crystal survives to each temperature, and leave out anharmonicity, thermal expansion and the spins' part.", "An instability between the calculated wavevectors could be missed, as could a weak one to a uniform strain.", "The Debye temperature is that of a Debye spectrum with the same mean frequency, and can lie far from the usual one, which rests on the sound waves.", "The dispersion's lines are in the reciprocal axes of the conventional cell, and run from Γ up to the wave that doubles the primitive cell. A point with * is interpolated, which is least sure for the lowest branches, and can make a real mode imaginary. At ζ = 0 the longitudinal modes have their shift for that direction.", "Wavevectors q are in the reciprocal axes of the conventional cell.", "The values leave out spin–orbit coupling.", "The remaining notes are on the crystal's structure and ground state.", "The magnetic orders were compared without spin–orbit coupling, which is strong on Os, and can change which is lowest.", "r²SCAN can choose the wrong magnetic order, or give one to a crystal that really has none."], "caution": "The crystal's structure or ground state is in some doubt; see the notes after the results.", "structure": {"cell": {"a": 5.779, "b": 5.825, "c": 9.997, "beta": 125}, "sites": [["Sr", "4e", 0.2581, 0.0337, 0.7507], ["Y", "2a", 0, 0, 0], ["Os", "2d", 0.5, 0, 0.5], ["O", "4e", 0.1945, 0.0176, 0.2661], ["O", "4e", 0.2675, 0.6996, 0.0371], ["O", "4e", 0.3421, 0.2292, 0.0389]], "relaxed_in": "r²SCAN", "starting_structure": "a calculated one from the Materials Project"}, "values": {"has_imaginary_modes": false, "highest_frequency_cm-1": 784, "optical_frequencies_at_gamma_cm-1": [86, 96, 97, 106, 107, 109, 109, 116, 127, 128, 130, 136, 140, 141, 142, 146, 153, 166, 202, 217, 220, 229, 233, 236, 236, 241, 260, 267, 271, 282, 284, 312, 314, 322, 328, 339, 345, 348, 365, 375, 377, 383, 388, 415, 424, 541, 545, 554, 557, 558, 566, 612, 613, 620, 719, 755, 784], "frequencies_at_zone_boundary_cm-1": {"q = (0, 0, 1/2)": [58, 58, 60, 60, 104, 104, 109, 109, 115, 115, 120, 120, 121, 121, 138, 138, 157, 157, 166, 166, 173, 173, 204, 204, 232, 232, 236, 236, 250, 250, 276, 276, 284, 284, 314, 314, 324, 324, 343, 343, 370, 370, 384, 384, 401, 401, 414, 414, 544, 544, 558, 558, 600, 600, 613, 613, 715, 715, 770, 770], "q = (1/2, 0, 0)": [67, 78, 84, 86, 94, 94, 99, 102, 106, 113, 113, 117, 135, 141, 148, 154, 155, 161, 163, 167, 168, 181, 197, 211, 219, 219, 240, 241, 256, 256, 259, 259, 295, 299, 316, 329, 337, 338, 338, 351, 355, 359, 363, 370, 420, 422, 422, 426, 564, 566, 574, 575, 599, 601, 610, 613, 743, 744, 754, 757], "q = (1/2, 1/2, 1/2)": [69, 69, 88, 88, 88, 88, 104, 104, 111, 111, 113, 113, 125, 125, 131, 131, 134, 134, 180, 180, 204, 204, 210, 210, 220, 220, 233, 233, 256, 256, 286, 286, 299, 299, 315, 315, 327, 327, 348, 348, 357, 357, 372, 372, 417, 417, 424, 424, 549, 549, 554, 554, 564, 564, 621, 621, 719, 719, 763, 763], "q = (0, 1/2, 1/2)": [74, 74, 88, 88, 89, 89, 98, 98, 107, 107, 119, 119, 148, 148, 155, 155, 160, 160, 167, 167, 179, 179, 207, 207, 222, 222, 237, 237, 251, 251, 268, 268, 294, 294, 320, 320, 346, 346, 347, 347, 364, 364, 367, 367, 412, 412, 412, 412, 569, 569, 573, 573, 606, 606, 610, 610, 744, 744, 754, 754], "q = (1/2, 0, 1/2)": [77, 77, 81, 81, 97, 97, 100, 100, 109, 109, 119, 119, 129, 129, 146, 146, 151, 151, 160, 160, 179, 179, 209, 209, 217, 217, 236, 236, 256, 256, 276, 276, 289, 289, 323, 323, 338, 338, 342, 342, 353, 353, 369, 369, 419, 419, 426, 426, 557, 557, 565, 565, 601, 601, 610, 610, 732, 732, 761, 761], "q = (0, 1/2, 0)": [80, 80, 88, 88, 94, 94, 98, 98, 106, 106, 121, 121, 123, 123, 152, 152, 155, 155, 169, 169, 181, 181, 214, 214, 221, 221, 242, 242, 246, 246, 272, 272, 308, 308, 313, 313, 326, 326, 356, 356, 363, 363, 372, 372, 401, 401, 421, 421, 557, 557, 570, 570, 604, 604, 609, 609, 732, 732, 760, 760], "q = (1/2, 1/2, 0)": [81, 81, 82, 82, 95, 95, 100, 100, 108, 108, 111, 111, 126, 126, 130, 130, 159, 159, 177, 177, 185, 185, 218, 218, 224, 224, 227, 227, 246, 246, 292, 292, 311, 311, 315, 315, 325, 325, 348, 348, 355, 355, 366, 366, 417, 417, 427, 427, 551, 551, 558, 558, 591, 591, 615, 615, 730, 730, 756, 756]}, "dispersion_cm-1": {"(ζ, 0, 0)": {"ζ = 0": [0, 0, 0, 86, 96, 99, 106, 107, 109, 109, 116, 127, 128, 134, 136, 140, 141, 146, 152, 153, 166, 202, 217, 222, 232, 233, 237, 241, 258, 260, 267, 271, 282, 289, 312, 314, 322, 331, 341, 345, 364, 375, 377, 383, 388, 404, 415, 424, 541, 545, 554, 558, 566, 612, 613, 620, 699, 719, 755, 784], "ζ = 1/4*": [50, 59, 85, 85, 94, 97, 100, 104, 113, 114, 118, 123, 129, 132, 132, 142, 145, 156, 156, 157, 169, 184, 207, 219, 229, 230, 233, 238, 252, 264, 264, 274, 289, 296, 316, 318, 326, 333, 340, 346, 361, 362, 372, 378, 404, 415, 420, 424, 552, 553, 565, 567, 590, 608, 609, 615, 715, 726, 757, 778], "ζ = 1/2": [67, 78, 84, 86, 94, 94, 99, 102, 106, 113, 113, 117, 135, 141, 148, 154, 155, 161, 163, 167, 168, 181, 197, 211, 219, 219, 240, 241, 256, 256, 259, 259, 295, 299, 316, 329, 337, 338, 338, 351, 355, 359, 363, 370, 420, 422, 422, 426, 564, 566, 574, 575, 599, 601, 610, 613, 743, 744, 754, 757]}, "(0, ζ, 0)": {"ζ = 0": [0, 0, 0, 86, 96, 97, 107, 108, 109, 109, 116, 127, 130, 131, 136, 141, 142, 146, 153, 153, 166, 205, 217, 220, 229, 236, 236, 241, 252, 260, 267, 272, 282, 284, 314, 316, 328, 339, 345, 348, 365, 370, 375, 383, 386, 388, 415, 426, 541, 553, 557, 558, 566, 612, 613, 620, 697, 719, 755, 784], "ζ = 1/4*": [45, 52, 76, 91, 94, 97, 103, 106, 111, 115, 117, 122, 123, 130, 132, 140, 151, 154, 158, 164, 168, 195, 218, 218, 225, 231, 238, 240, 250, 252, 268, 281, 286, 299, 315, 318, 320, 337, 348, 356, 358, 367, 378, 384, 387, 393, 419, 424, 556, 556, 563, 564, 570, 610, 613, 618, 709, 728, 752, 780], "ζ = 1/2": [80, 80, 88, 88, 94, 94, 98, 98, 106, 106, 121, 121, 123, 123, 152, 152, 155, 155, 169, 169, 181, 181, 214, 214, 221, 221, 242, 242, 246, 246, 272, 272, 308, 308, 313, 313, 326, 326, 356, 356, 363, 363, 372, 372, 401, 401, 421, 421, 557, 557, 570, 570, 604, 604, 609, 609, 732, 732, 760, 760]}, "(0, 0, ζ)": {"ζ = 0": [0, 0, 0, 86, 96, 98, 106, 108, 109, 109, 116, 127, 128, 136, 140, 141, 141, 146, 148, 153, 166, 202, 217, 222, 230, 233, 237, 241, 257, 260, 267, 271, 284, 288, 312, 314, 322, 330, 345, 348, 364, 375, 377, 383, 388, 393, 415, 424, 542, 545, 554, 558, 566, 612, 613, 620, 694, 719, 755, 784], "ζ = 1/4*": [30, 32, 65, 79, 82, 102, 106, 107, 109, 112, 121, 124, 129, 134, 138, 141, 150, 153, 155, 158, 165, 195, 198, 224, 231, 234, 235, 236, 253, 254, 270, 277, 281, 287, 313, 314, 322, 328, 344, 346, 366, 373, 379, 387, 389, 401, 411, 423, 543, 545, 556, 558, 577, 612, 613, 617, 702, 720, 759, 781], "ζ = 1/2": [58, 58, 60, 60, 104, 104, 109, 109, 115, 115, 120, 120, 121, 121, 138, 138, 157, 157, 166, 166, 173, 173, 204, 204, 232, 232, 236, 236, 250, 250, 276, 276, 284, 284, 314, 314, 324, 324, 343, 343, 370, 370, 384, 384, 401, 401, 414, 414, 544, 544, 558, 558, 600, 600, 613, 613, 715, 715, 770, 770]}}, "density_of_states": {"bin_width_cm-1": 40, "percent_of_modes": [0, 4, 15, 12, 6, 10, 6, 7, 10, 5, 6, 0, 0, 3, 6, 4, 0, 1, 4, 2]}, "mean_frequency_cm-1": 307, "mean_frequency_by_element_cm-1": {"Sr": 125, "Y": 211, "Os": 199, "O": 402}, "debye_temperature_of_the_mean_frequency_K": 589, "widest_gap_cm-1": 113, "branch_groups": [{"branches": 48, "range_cm-1": [0, 428], "kinetic_energy_percent": {"O": 51, "Sr": 25, "Y": 12, "Os": 12}}, {"branches": 8, "range_cm-1": [541, 623], "kinetic_energy_percent": {"O": 97}}, {"branches": 2, "range_cm-1": [693, 744], "kinetic_energy_percent": {"O": 96}}, {"branches": 2, "range_cm-1": [750, 784], "kinetic_energy_percent": {"O": 99}}], "zero_point_energy_meV_per_atom": 57.1, "vibrational_free_energy_meV_per_atom": {"50 K": 57, "100 K": 55, "200 K": 43, "298 K": 23, "600 K": -76, "1000 K": -263}, "vibrational_entropy_J_per_K_mol_atoms": {"50 K": 1.7, "100 K": 6.4, "200 K": 15.7, "298 K": 23.2, "600 K": 38.7, "1000 K": 50.9}, "isochoric_heat_capacity_J_per_K_mol_atoms": {"50 K": 4.0, "100 K": 9.9, "200 K": 16.9, "298 K": 20.2, "600 K": 23.5, "1000 K": 24.4}, "isochoric_specific_heat_at_298_K_J_per_g_K": 0.367, "mean_on_site_force_constant_N_per_m": {"Sr": 97, "Y": 268, "Os": 640, "O": 185}, "rms_displacement_along_one_axis_at_298_K_Å": {"Sr": 0.088, "Y": 0.061, "Os": 0.051, "O": 0.089}, "rms_displacement_along_one_axis_at_0_K_Å": {"Sr": 0.042, "Y": 0.033, "Os": 0.025, "O": 0.059}, "rms_displacement_by_axis_at_298_K_Å": {"Sr": {"a": 0.086, "b": 0.089, "c": 0.087}, "Y": {"a": 0.061, "b": 0.061, "c": 0.062}, "Os": {"a": 0.051, "b": 0.051, "c": 0.052}, "O": {"a": 0.087, "b": 0.091, "c": 0.089}}}, "ground_state": {"method": "r²SCAN", "program": "dft", "energy_above_hull_meV_per_atom": 0, "magnetic_order": "antiferromagnetic"}, "notes_on_the_results": {"notes": ["The optical frequencies at Γ are without the shift of the longitudinal modes, which takes none above the highest.", "The zone's boundary is listed only where a wave doubles the cell. The softest mode there has 36% of its kinetic energy on Sr, 30% on Os, 17% on Y and 16% on O, and moves the atoms mostly along a.", "The forces are those of its calculated antiferromagnetic order at 0 K.", "The remaining notes are on the crystal's structure and ground state.", "Without a U, the gap in r²SCAN of a compound with moments on an open d shell can be several times too narrow."]}, "run_times": {"this_property": ["r²SCAN single point, 145 runs (spin-polarised): from 35 s (20 atoms, 192 k-points) to 4.5 min (40 atoms, 96 k-points) on 16 vCPUs, summing to 3.8 h.", "PBEsol+U single point (20 atoms, 36 k-points, spin-polarised): 19 s on 4 vCPUs (AMD EPYC).", "PBEsol+U single point, 2 runs (20 atoms, spin-polarised): 19 s (150 k-points) and 25 s (192 k-points) on 16 vCPUs (AMD EPYC).", "PBEsol+U relaxation (20 atoms, 72 k-points, spin-polarised, 5 steps): 21 s on 16 vCPUs (AMD EPYC).", "PBEsol+U single point with band energies, 3 runs (20 atoms, 150 k-points, spin-polarised): from 18 s (bands at 15 k-points) to 59 s (bands at 260 k-points) on 16 vCPUs, summing to 1.8 min.", "PBEsol+U DFPT permittivity and Born charges with their ground state (20 atoms, 90 k-points, further k-points of its own for the field's response, spin-polarised): 2.6 min on 16 vCPUs (AMD EPYC).", "phonopy, phonon spectrum and thermal properties from given force constants (20 atoms): 6 s on 4 vCPUs (AMD EPYC).", "phonopy, phonon density of states from given force constants (20 atoms): 3 s on 4 vCPUs (AMD EPYC).", "phonopy, phonon dispersion from given force constants (20 atoms): 2 s on 4 vCPUs (AMD EPYC).", "Together these used 63 vCPU-hours."]}}